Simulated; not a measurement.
{"fragment": "ring-C6", "formula": "C6", "abbreviations": {"ring-C6": "a ring of bare carbon atoms, C6"}, "face": "Rh(211)", "about": "Part of a survey of atoms and small clusters of C, B, Si and P, some with N or O, which a precursor or co-reactant might leave in the thermal atomic layer deposition of Rh on itself. The slab was cut from the crystal at rev-vdW-DF2's lattice (a = 3.811 Å), and is 8.4 Å thick, with its lowest 50% of atoms held. It has (111) terraces three atoms wide, between (100) steps. In rev-vdW-DF2's tests of this slab with Cl, CO and an adatom, a finer k-mesh than the energies' moved an energy of adsorption by up to 0.02 eV (1.3%), a wider cell (where the site was the same) by 0.006 eV (0.4%), and more held layers by 0.03 eV (1.7%), where the percentages are of those energies' mean size. The clean slab has no moment in rev-vdW-DF2, but r²SCAN+rVV10 has a magnetic state that is 2 meV an atom lower, which isn't used.", "method": "Plane-wave PAW DFT. rev-vdW-DF2 made the structures and vibrations, from starts that learned potentials proposed, and r²SCAN+rVV10, optB88-vdW and RPBE are single points on those structures. optB88-vdW is close kin to rev-vdW-DF2, so their agreement shows little, and RPBE has no dispersion, so it binds large fragments too weakly. A star marks what is adsorbed. Each fragment is alone in its cell on a clean face, where a film that grows is crowded and rough. Energies are electronic, with no zero-point energy unless they say so. The slab is Rh72, with its lowest 36 atoms held, in a cell of 1.07 nm² by 22.5 Å, with a dipole correction. Its k-mesh is 2×2 shifted for structures and 3×3 for energies, which are extrapolated from a Gaussian smearing of 0.2 eV. Each energy had a search for lower electronic states. rev-vdW-DF2's also tested for a magnet, and the other methods have spin only where it found one. Free molecules and solids were relaxed in rev-vdW-DF2 too, in cells and meshes of their own, and each method has one cutoff for them and the slab. Atoms count as bonded within 1.22 times the sum of their covalent radii plus 0.1 Å, and hollows of different stacking aren't told apart. Wavenumbers are with the slab held still, so by the reduced mass the stretch of a bond to one of its atoms is too low, by up to about half where that atom is much the lighter.", "search": "The learned potential PET-MAD relaxed 112 starts, which were made by docking it at random sites. It then tried 96 changes to the lowest. Another learned potential relaxed 144 more starts. DFT relaxed 3 of the proposed structures.", "known_errors": ["Against 9 binding energies of H, O and small molecules on Ru, Rh and Ir, derived from measurements, the mean absolute error was 0.33 eV (29% of the mean size) in rev-vdW-DF2, 0.49 (43%) in r²SCAN+rVV10, 0.33 (29%) in optB88-vdW and 0.29 (25%) in RPBE. In rev-vdW-DF2, all of them were too strong. RPBE's error is mostly that of NH₃ and two alkanes, which it binds too weakly or not at all. In rev-vdW-DF2, 7 differences between them of over 0.2 eV (0.61 on average) were 25% off, and 100% had the right sign. So rev-vdW-DF2 missed our pass mark (0.2 eV and 25%, with differences under 50% off and 85% right in sign). Trends between faces are barely tested. No measured case had a halogen, a precursor or a large ligand, or was on Mo or a compound.", "No measured case had B, Si, P, a bare cluster or a C–C scission, and the error in an energy of formation grows with each atom.", "A random 75 early fragments were searched again, about three times as hard and from another seed. In rev-vdW-DF2 that found a state over 0.1 eV lower (3% of a mean formation energy) in 6 of them, by at most 0.8 eV. The larger ones among them had had about 50 to 65 starts on PET-MAD, where later ones have 112."], "formation_energy_eV": {"reaction": "6 CH4(g) → ring-C6* + 12 H2(g)", "rev-vdW-DF2": 10.15, "r²SCAN+rVV10": 11.15, "optB88-vdW": 10.41, "RPBE": 12.27, "range": "2.12 eV, 19% of their mean size (1.00 eV without RPBE)", "signs": "agree"}, "formation_energy_per_atom_eV": {"rev-vdW-DF2": 1.69, "r²SCAN+rVV10": 1.86, "optB88-vdW": 1.74, "RPBE": 2.04}, "in_rev-vdW-DF2": {"bonded": "C to 3 Rh (×2); C to 2 Rh (×4)", "bonds_to_the_slab_Å": {"C1–Rh(s)": [2.05, 2.36, 2.52], "C2–Rh(s)": [2.1, 2.12], "C3–Rh(s)": [2.1, 2.12], "C4–Rh(s)": [2.05, 2.36, 2.52], "C5–Rh(s)": [2.11, 2.15], "C6–Rh(s)": [2.11, 2.15]}, "own_bonds_Å": {"C1–C2": 1.44, "C2–C3": 1.47, "C3–C4": 1.44, "C4–C5": 1.47, "C1–C6": 1.47, "C5–C6": 1.5}, "bader_charge_e": -1.12, "bader_charges_e": {"C1": -0.18, "C2": -0.18, "C3": -0.18, "C4": -0.18, "C5": -0.2, "C6": -0.2}, "work_function_eV": {"clean": 5.15, "with_it": 5.31}, "d_band_centre_of_the_bonded_atoms_when_clean_eV": -1.75, "largest_move_of_a_slab_atom_Å": 0.23, "wavenumbers_cm-1": "212 248 280 367 416 430 478 485 567 601 616 801 813 876 908 971 1078 1107", "poses_and_their_eV_above_it_on_the_structures_mesh": [["C to 3 Rh (×2); C to 2 Rh (×4)", 0.0], ["C to 2 Rh (×4); C to 1 Rh (×2)", 0.31], ["C to 2 Rh (×2); C to 1 Rh; C to 3 Rh (×3)", 0.51]], "structure_Å": "C1 0.00 0.00 0.74; C2 0.24 1.37 1.09; C3 -0.89 2.30 1.09; C4 -2.19 1.79 0.74; C5 -2.50 0.36 0.56; C6 -1.34 -0.59 0.56; Rh(s) -0.82 -0.94 -1.45; Rh(s) -0.48 1.65 -0.89; Rh(s) 1.60 -0.22 -0.54; Rh(s) 1.87 2.32 0.14; Rh(s) -0.29 4.08 0.14; Rh(s) -2.94 0.80 -1.45; Rh(s) -2.72 3.31 -0.54; Rh(s) -4.24 -0.81 0.09; Rh(s) -2.14 -2.52 0.09"}, "run_times": ["a search for a fragment's poses with the learned potential PET-MAD (78 atoms): 567 s on 16 vCPUs (Intel Xeon).", "relaxations with a learned potential, and not DFT (78 atoms): 18 s on one shared H100.", "rev-vdW-DF2 relaxation of a slab, 4 runs (72 to 78 atoms): 34 to 96 s each on 16 vCPUs (AMD EPYC).", "rev-vdW-DF2 single point on a slab, with a search for lower electronic states, 3 runs (72 to 78 atoms): 15 to 565 s each on 16 vCPUs (AMD EPYC, Intel Xeon).", "r²SCAN+rVV10 single point on a slab, with a search for lower electronic states, 2 runs (72 to 78 atoms): 139 to 145 s each on 16 vCPUs (AMD EPYC).", "optB88-vdW single point on a slab, with a search for lower electronic states, 2 runs (72 to 78 atoms): 33 to 50 s each on 16 vCPUs (AMD EPYC).", "RPBE single point on a slab, with a search for lower electronic states, 2 runs (72 to 78 atoms): 38 to 43 s each on 16 vCPUs (AMD EPYC).", "rev-vdW-DF2 force constants of an adsorbate by finite differences in the DFT code (78 atoms): 859 s on 16 vCPUs (Intel Xeon)."]}